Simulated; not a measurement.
{"material": "amorphous Zr₉₀Al₁₀ oxide", "family": "amorphous high-κ oxides", "design": {"base": "Zr", "second": "Al", "second_percent": 10, "third": null, "third_percent": 0, "fourth": null, "fourth_percent": 0, "nitrogen": 0}, "nominal_atomic_percent": {"Al": 3.39, "O": 66.1, "Zr": 30.51}, "method": "One cell of this glass, which learned potentials quenched from the melt and DFT then relaxed. One cell's values scatter about the glass's. Springs kept the hot anions from pairing. So fast a quench leaves more disorder than a real glass has, and the composition may really crystallise or unmix. VASP then calculated the cells in r²SCAN+rVV10 at one k-point, without spin. A cell counts as relaxed if no force is over 0.15 eV/Å. A learned potential proposes how the ions follow a strain or a field, and directions in which it slides are pinned. That can leave one cell's modulus a fifth too high. The moduli are Voigt's averages, an upper bound. Neighbours are counted within 1.32 times the cation's usual distance to its three nearest anions, and their means are over the cations. The mean bond length averages each kind of bond's median. The formation energy is from the elements' crystals and molecules, whose runs had their own cutoff and k-meshes, with no correction. The electrons' responses are plain r²SCAN's. The spectrum is of independent electrons on a finer mesh, with the empty bands raised by HSE06's shift. Tauc's line is fitted where α is 30,000 to 200,000 per cm, and no gap is given where it ends well below the cells' lowest transitions. The index is at 633 nm, from ε∞ in a finite field, with that spectrum's dispersion.", "check_against_measurements": {"summary": "Against measurements on dense films and bulk glasses of oxides and oxynitrides, this method's mean error, and its root-mean-square error in a change, were: density 1% low and 5% (45 cases); Young's modulus 18% low and 21% (29 cases); index 1% high and 3% (34 cases); dielectric constant κ 3% low and 37% (76 cases); Tauc gap 13% low and 23% (31 cases, and 1 with no value). Over amorphous materials of all sorts, they were 1% high and 2% for 50 bond lengths, and 1% high and 13% for 53 coordination numbers. No formation energy or thermal conductivity was compared.", "properties": {"density": {"bar": "met", "least_change_taken_as_resolved": "12%"}, "Young's modulus": {"bar": "missed, with an error in a change of 21% (23% among films), against a bar of 11% and 64% for predicting no change", "least_change_taken_as_resolved": "26%"}, "refractive index": {"bar": "missed, with an error in a change of 4.1% among films, against a bar of 3.5% and 19% for predicting no change", "least_change_taken_as_resolved": "7%"}, "dielectric constant κ": {"bar": "missed, with an error in a change of 37% (45% among films), against a bar of 15% and 90% for predicting no change", "least_change_taken_as_resolved": "57%"}, "Tauc gap": {"bar": "missed, with an error in a change of 23%, against a bar of 9% and 39% for predicting no change", "least_change_taken_as_resolved": "26%"}, "mean bond length": {"bar": "missed, with an error in a change of 2.7% among films, against a bar of 2% and 22% for predicting no change", "least_change_taken_as_resolved": "4%"}, "mean coordination number": {"bar": "missed, with an error in a change of 13% (15% among films), against a bar of 10% and 69% for predicting no change", "least_change_taken_as_resolved": "17%"}}}, "known_limit": "In the comparison with measurements, five of nine films with much La or Zr had a calculated κ of 1.6 to 1.8 times the measured one, though two of LaLuO₃ had a third too little. So a rise in κ that comes from adding either may not be real.", "atoms_in_the_cell": {"Al": 2, "O": 65, "Zr": 31}, "density_g_per_cm3": 5.485, "youngs_modulus_gpa": 152.462, "mean_coordination": 6.424, "mean_bond_length_angstrom": 2.11, "formation_energy_ev_per_atom": -3.668, "bulk_modulus_gpa": 125.814, "shear_modulus_gpa": 58.728, "failures": [], "structure_from_the_learned_potential": {"cubic_cell_side_angstrom": 10.587, "positions_angstrom": {"Al": [[7.526, 6.167, 8.871], [7.899, 3.169, 9.407]], "O": [[3.532, 4.217, 1.899], [8.699, 0.55, 5.558], [10.422, 2.043, 4.119], [1.33, 10.177, 0.287], [2.693, 9.638, 7.454], [3.631, 3.973, 4.822], [5.701, 3.214, 2.612], [2.822, 6.648, 6.164], [2.87, 1.388, 5.227], [9.482, 7.103, 1.124], [8.054, 2.08, 2.552], [0.684, 7.27, 8.435], [0.155, 4.742, 8.576], [6.082, 9.787, 5.745], [6.521, 2.221, 5.441], [3.36, 6.609, 3.525], [6.9, 10.391, 2.829], [0.564, 9.344, 5.046], [1.903, 9.485, 2.859], [6.451, 3.057, 0.095], [8.531, 6.259, 3.909], [4.436, 9.048, 1.851], [5.107, 4.64, 6.938], [9.067, 8.93, 2.967], [3.012, 1.906, 8.859], [0.576, 4.223, 5.78], [3.626, 7.519, 8.729], [9.416, 4.288, 2.401], [4.583, 0.781, 3.087], [8.696, 3.889, 5.021], [8.587, 7.523, 9.181], [8.397, 4.889, 9.712], [4.111, 3.988, 9.77], [0.362, 6.751, 5.427], [5.966, 8.735, 8.713], [5.421, 7.203, 6.342], [3.649, 9.027, 5.021], [0.842, 6.961, 2.945], [0.398, 9.989, 8.418], [4.278, 1.584, 0.767], [6.821, 5.529, 1.892], [10.403, 0.437, 2.343], [4.003, 6.411, 0.711], [4.906, 0.522, 7.652], [2.119, 1.666, 2.593], [6.379, 7.81, 3.758], [0.922, 2.272, 0.304], [6.366, 5.105, 4.746], [6.467, 2.591, 8.22], [8.617, 3.032, 7.527], [6.403, 0.4, 10.382], [1.151, 4.969, 0.301], [3.634, 9.659, 10.132], [8.921, 2.016, 10.208], [0.653, 2.152, 8.193], [8.655, 8.315, 6.208], [2.56, 4.624, 7.875], [8.328, 10.544, 8.061], [9.395, 9.779, 0.166], [1.332, 7.588, 0.372], [1.261, 4.291, 3.002], [7.639, 5.805, 7.138], [5.913, 6.055, 9.617], [6.802, 8.272, 0.682], [0.583, 0.872, 6.185]], "Zr": [[6.971, 3.91, 6.462], [3.726, 2.726, 3.358], [5.187, 9.471, 3.778], [5.251, 4.61, 0.867], [7.344, 7.081, 5.5], [2.395, 1.01, 7.18], [4.905, 8.085, 10.528], [4.978, 1.816, 9.412], [6.25, 1.357, 1.644], [9.862, 9.754, 6.679], [10.238, 6.236, 9.965], [3.119, 10.564, 1.374], [10.385, 5.289, 4.087], [6.817, 0.8, 6.764], [1.685, 3.552, 9.414], [4.62, 8.945, 7.118], [0.104, 8.881, 1.65], [4.374, 5.741, 5.075], [10.043, 2.637, 6.217], [0.159, 2.749, 2.146], [10.42, 0.849, 9.852], [1.939, 7.853, 4.538], [4.27, 5.557, 8.418], [7.708, 9.394, 9.686], [1.105, 5.783, 7.06], [2.265, 5.9, 1.786], [7.816, 7.381, 2.229], [1.314, 0.532, 4.182], [8.721, 0.36, 3.492], [7.549, 4.095, 3.247], [1.881, 8.785, 9.283]]}}, "structure_relaxed_by_dft": {"cubic_cell_side_angstrom": 10.589, "positions_angstrom": {"Al": [[7.526, 6.164, 8.884], [7.903, 3.156, 9.41]], "O": [[3.536, 4.223, 1.91], [8.706, 0.57, 5.572], [10.425, 2.026, 4.118], [1.329, 10.178, 0.274], [2.686, 9.668, 7.457], [3.647, 3.993, 4.814], [5.702, 3.211, 2.613], [2.816, 6.66, 6.159], [2.9, 1.397, 5.189], [9.482, 7.095, 1.122], [8.056, 2.076, 2.567], [0.69, 7.266, 8.439], [0.147, 4.74, 8.567], [6.081, 9.803, 5.747], [6.514, 2.232, 5.439], [3.355, 6.624, 3.52], [6.91, 10.388, 2.83], [0.546, 9.351, 5.033], [1.898, 9.482, 2.854], [6.455, 3.046, 0.093], [8.535, 6.262, 3.913], [4.44, 9.054, 1.851], [5.106, 4.661, 6.941], [9.074, 8.933, 2.964], [3.015, 1.92, 8.861], [0.587, 4.214, 5.776], [3.622, 7.536, 8.73], [9.416, 4.279, 2.412], [4.595, 0.776, 3.081], [8.699, 3.886, 5.038], [8.585, 7.519, 9.193], [8.399, 4.877, 9.711], [4.116, 3.993, 9.779], [0.351, 6.753, 5.432], [5.965, 8.736, 8.719], [5.429, 7.218, 6.337], [3.643, 9.031, 5.026], [0.833, 6.95, 2.946], [0.37, 9.964, 8.422], [4.277, 1.594, 0.773], [6.83, 5.524, 1.894], [10.405, 0.444, 2.325], [3.996, 6.414, 0.704], [4.904, 0.527, 7.654], [2.119, 1.664, 2.58], [6.384, 7.81, 3.766], [0.929, 2.262, 0.294], [6.372, 5.11, 4.754], [6.451, 2.607, 8.218], [8.612, 3.018, 7.544], [6.398, 0.383, 10.393], [1.14, 4.96, 0.303], [3.639, 9.677, 10.131], [8.921, 2.008, 10.233], [0.648, 2.145, 8.194], [8.653, 8.326, 6.222], [2.561, 4.632, 7.883], [8.323, 10.55, 8.066], [9.391, 9.774, 0.167], [1.328, 7.585, 0.366], [1.255, 4.28, 3.0], [7.641, 5.807, 7.15], [5.915, 6.061, 9.626], [6.806, 8.267, 0.685], [0.621, 0.873, 6.184]], "Zr": [[6.965, 3.914, 6.476], [3.73, 2.719, 3.369], [5.194, 9.479, 3.784], [5.253, 4.605, 0.873], [7.358, 7.079, 5.506], [2.437, 1.038, 7.159], [4.902, 8.093, 10.543], [4.973, 1.808, 9.422], [6.258, 1.353, 1.645], [9.87, 9.763, 6.677], [10.244, 6.23, 9.969], [3.116, 10.567, 1.369], [10.39, 5.289, 4.079], [6.823, 0.812, 6.766], [1.677, 3.55, 9.412], [4.616, 8.949, 7.125], [0.102, 8.879, 1.64], [4.379, 5.764, 5.073], [10.046, 2.636, 6.22], [0.155, 2.735, 2.134], [10.419, 0.841, 9.849], [1.929, 7.858, 4.534], [4.269, 5.562, 8.432], [7.709, 9.386, 9.685], [1.104, 5.787, 7.055], [2.266, 5.893, 1.786], [7.815, 7.376, 2.227], [1.322, 0.532, 4.177], [8.733, 0.358, 3.494], [7.548, 4.087, 3.258], [1.878, 8.786, 9.277]]}}, "run_times": ["melt and quench on the learned potential PET-MAD-S 1.6 (with VASP's single points, to correct its pressure), 6 runs (98 to 103 atoms): 6,072 to 8,430 s each on 4 vCPUs (AMD EPYC).", "r²SCAN+rVV10 relaxation in VASP, 6 runs (98 to 103 atoms): 296 to 1,331 s each on 16 vCPUs (AMD EPYC).", "r²SCAN response to a field in VASP, 4 runs (98 to 100 atoms): 1,031 to 3,110 s each on 16 vCPUs (AMD EPYC, Intel Xeon).", "r²SCAN+rVV10 force constants in VASP, 4 runs (98 to 100 atoms): 543 to 706 s each on 16 vCPUs (AMD EPYC).", "r²SCAN+rVV10 elastic constants in VASP, 6 runs (98 to 103 atoms): 612 to 1,087 s each on 16 vCPUs (AMD EPYC, Intel Xeon).", "HSE06 levels in VASP, 4 runs (98 to 100 atoms): 206 to 445 s each on 16 vCPUs (AMD EPYC).", "r²SCAN optical spectrum in VASP, 4 runs (98 to 100 atoms): 657 to 885 s each on 16 vCPUs (AMD EPYC, Intel Xeon)."]}